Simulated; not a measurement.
{"formula": "AgIn2S4", "space_group": "Fd-3m", "property": "orbital make-up of the electronic states", "method": {"name": "r²SCAN, with Löwdin's projections of the states", "program": "our DFT code", "known_error": "In our tests on 61 crystals, our DFT code and VASP agreed within 0.05 eV on a centre and 1 point on a share nine times in ten, but another choice of orbitals often changes a share by 10 to 60% of itself, and typically moves a centre by 0.1 eV, or by 0.3 for an early metal's d and 0.7 for a metal's p."}, "notes": ["Our DFT code projects the states on free atoms' orbitals, made orthogonal by Löwdin's method, and our own script averages over energy, so counts and shares are approximate.", "A shell's centre is the mean energy of the middle 80% of its filled states, over all its element's atoms, and its marks are the means around their 10% and 90% points. Its count includes its share of the bonds, so a formally empty shell has one too.", "Energies are from the Fermi level, and states are counted down to −12 eV, or −17 for In 5s, In 5p and S 3p. A shell may have gaps between its marks, so its centre is a mean and needn't be a level. Weight in a distant band can pull a mark far out, and the centre too.", "Densities of states are of both spins, and are converged to about 5%, except beside narrow peaks and in dips. Those at the Fermi level are averaged over about 0.1 eV, so beside a steep edge they take in its tail.", "The rest of the states lies in shells that aren't named, such as most elements' outer s, or in no orbital, as between the atoms. Most metals' empty p shells aren't projected on, so their neighbours' counts and shares take in part of that weight.", "These states are calculated without spin–orbit coupling, which would split In 5p."], "values": {"filled_shells": {"Ag 4d": {"electrons_per_atom": 9.7, "centre_eV": -3.26, "lower_mark_eV": -4.4, "upper_mark_eV": -1.2}, "In 5s": {"electrons_per_atom": 0.9, "centre_eV": -5.83, "lower_mark_eV": -12.8, "upper_mark_eV": -2.9}, "In 5p": {"electrons_per_atom": 1.6, "centre_eV": null, "lower_mark_eV": null, "upper_mark_eV": -1.4}, "S 3p": {"electrons_per_atom": 4.7, "centre_eV": -2.24, "lower_mark_eV": -5.0, "upper_mark_eV": -0.3}}, "states_at_the_fermi_level_per_eV_per_atom": 0.99, "mean_states_per_eV_per_atom_in_ranges_from_the_fermi_level": {"−1.5 to 0 eV": 0.88, "−0.3 to 0 eV": 1.05, "0 to 0.3 eV": 0.48, "0 to 1.5 eV": 0.096}, "shares_at_the_fermi_level_percent": {"S 3p": 80, "Ag 4d": 16, "In 5p": 1, "the rest": 3}, "states_at_the_fermi_level_per_eV_per_atom_of_its_element": {"Ag 4d": 1.12, "In 5s": 0.013, "In 5p": 0.027, "S 3p": 1.39}}, "structure": {"origin_choice": 2, "cell": {"a": 10.816}, "sites": [["Ag", "8a", 0.125, 0.125, 0.125], ["In", "16d", 0.5, 0.5, 0.5], ["S", "32e", 0.2576, 0.2576, 0.2576]], "relaxed_in": "r²SCAN", "starting_structure": "a calculated one from the Alexandria database"}, "ground_state": {"method": "r²SCAN", "program": "our DFT code", "energy_above_hull_meV_per_atom": 96, "magnetic_order": "none"}, "notes_on_the_results": {"notes": ["Part of In 5p lies far down, among the s bands, which pull its lower mark down to −12.7 eV, and can pull its centre too, which comes out at −6.00 eV, so neither is given as a value.", "Within 1.5 eV of the Fermi level the density of states, per eV and atom and averaged over about 0.1 eV, is highest (1.18) at −0.10 eV. Within 1.5 eV of the Fermi level it is lowest (0.000) at +1.20 eV."]}, "run_times": {"this_property": ["Our DFT code, r²SCAN single point with density of states (14 atoms, 6×6×6 k-mesh, 11×11×11 k-mesh for the density of states): 14 s on 16 vCPUs (AMD EPYC)."]}}